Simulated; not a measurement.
{"formula": "NaOsO3", "space_group": "Pnma", "property": "relaxed structure and ground state", "method": {"name": "r²SCAN+D4", "program": "dft", "in_general": "The crystal is relaxed with density functional theory in a plane-wave PAW code, using r²SCAN+D4, with spin. That is r²SCAN, a meta-GGA functional, with the D4 correction for dispersion forces. DFT starts from a learned potential's guess (PET-MAD or PET-OMat) where that lies near the starting structure, and from the starting structure too where the guess goes far. A few collinear magnetic orders are tried wherever a moment survives, and the relaxation keeps the starting symmetry unless such an order lowers it. All this is at 0 K, for perfectly ordered crystals, without zero-point energy, spin–orbit coupling or a Hubbard U. D4 adds an attraction between pairs of atoms, whose strength goes by their elements, their numbers of neighbours and their estimated charges, and a term for triples. For many elements the pairs' strength can change abruptly with the number of neighbours, which put steps of up to 40 meV per atom in the energies of their measured crystals as we scaled the cells. Such steps turned up with Be, Na, Mg, K, Ca, Cr, Mn, Fe, Co, Ni, Rb, Sr, Tc, Ru, Pd, In, Sn, Cs, Ba, Eu, Re, Os, Tl and Pb, though seldom with some of them. Smaller ones, of up to about 7 meV per atom, also turned up with some of the other elements, most often Mo and W."}, "notes": ["The dispersion term of r²SCAN+D4 can change abruptly with an atom's number of neighbours. As we scaled measured crystals' cells, this put steps of up to 18 meV per atom in the energies of some with Na, and of up to 13 meV per atom in the energies of some with Os. We didn't check this crystal or its elements' references for such a step. One could make its cell and energy wrong."], "values": {"volume_Å3_per_atom": 10.74, "density_g_per_cm3": 8.08, "formation_energy_eV_per_atom": -1.463, "band_gap_eV": 0.59, "least_direct_gap_eV": 0.65, "magnetic_order": "antiferromagnetic", "net_spin_moment_μB_per_formula_unit": 0.0, "largest_atomic_spin_moment_μB": 1.03}, "structure": {"cell": {"a": 5.367, "b": 7.548, "c": 5.301}, "sites": [["Na", "4c", 0.04, 0.25, 0.4907], ["Os", "4a", 0, 0, 0], ["O", "4c", 0.4863, 0.25, 0.5828], ["O", "8d", 0.208, 0.542, 0.7063]], "relaxed_in": "r²SCAN+D4", "starting_structure": "a calculated one from the Materials Project", "before_relaxation": {"space_group": "Pnma", "cell": {"a": 5.4, "b": 7.564, "c": 5.301}, "sites": [["Na", "4c", 0.0426, 0.25, 0.4888], ["Os", "4a", 0, 0, 0], ["O", "4c", 0.4769, 0.25, 0.5874], ["O", "8d", 0.2069, 0.5451, 0.7044]]}}, "notes_on_the_results": {"notes": ["Relaxed NaOsO₃: space group Pnma, 20 atoms in the primitive cell, 10.74 Å³ per atom, 8.08 g/cm³", "Neighbours: Na has 8 O at 2.28 to 2.64 Å [2 more O at 3.01 to 3.05 Å]. Os has 6 O at 1.94 Å [OsO₆ octahedron]. O1 has 2 Os at 1.94 Å (153° apart) and 2 Na at 2.28 and 2.44 Å. O2 has 2 Os at 1.94 Å (153° apart) and 3 Na (1 at 2.31, 1 at 2.56 and 1 at 2.64 Å). The shortest Na–Os distance is 3.11 Å, Na–Na 3.70 Å and Os–Os 3.77 Å.", "Formation energy: −1.463 eV per atom, from bcc Na (space group Im-3m), hcp Os (space group P6_3/mmc) and O₂ molecules.", "Magnetism: antiferromagnetic, with no net moment. Spins are opposed in all of the Os–Os pairs at 3.77 Å and in none at 5.30 Å. The spins form alternating (110) layers, 2.2 Å apart. The pairs that O bridges at over 140° are Os–O–Os at 3.77 Å (153°), all opposed. The moments within atomic spheres, whose radii are about 0.4 of each atom's shortest bond and so grow with it, are Os ±1.03 μB.", "This is the lowest state found from 18 collinear starts. On the structure relaxed from parallel spins, rougher runs with fewer k-points give the states these energies in meV per Os, by the share of Os–Os pairs that are opposed: this order (all at 3.77 Å, none at 5.29 Å and none at 5.33 Å), −206; 5/6 at 3.77 Å, none at 5.29 Å and half at 5.33 Å, −142; 2/3 at 3.77 Å, none at 5.29 Å and half at 5.33 Å, −103; 2/3 at 3.77 Å, all at 5.29 Å and half at 5.33 Å, −101; parallel (0.7 μB on Os), 0. With each relaxed and with the full k-points, this state lies 200 meV per Os below parallel spins. The list leaves out further states, from −85 up. In the list, the state at 0 is a metal.", "Band gap (r²SCAN+D4): 0.59 eV, indirect, from a point near k = (0.02, 0.13, 0.21) to a point near k = (0.26, 0.03, 0.26). The least direct gap is 0.65 eV, at a point near k = (0.26, 0.03, 0.26). Here k is in the reciprocal axes of the conventional cell."]}, "run_times": {"this_calculation": ["r²SCAN+D4 single point, 6 runs (20 atoms): from 7 s (96 k-points, light settings) to 20 s (96 k-points, spin-polarised, light settings) on 4 vCPUs (AMD EPYC), summing to 83 s.", "r²SCAN+D4 single point, 18 runs (spin-polarised): from 6 s (20 atoms, 96 k-points, light settings) to 25 s (40 atoms, 48 k-points, light settings) on 16 vCPUs, summing to 3.8 min.", "r²SCAN+D4 relaxation, 8 runs (spin-polarised): from 11 s (20 atoms, 96 k-points, 4 steps) to 50 s (20 atoms, 420 k-points, 5 steps) on 16 vCPUs, summing to 4.3 min.", "r²SCAN+D4 single point (20 atoms, 96 k-points, spin-polarised, light settings): 2.4 min on 16 vCPUs (Intel Xeon).", "r²SCAN+D4 single point with band energies, 3 runs (20 atoms, 200 k-points, spin-polarised): from 13 s (bands at 90 k-points) to 19 s (bands at 181 k-points) on 16 vCPUs (AMD EPYC), summing to 47 s.", "Together these used 3.1 vCPU-hours."]}}